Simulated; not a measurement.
{"formula": "Na2HPO3·5H2O", "space_group": "Pmn2_1", "property": "band gap", "method": {"name": "HSE06, without phonons or spin–orbit coupling, but for the values that name the coupling", "program": "dft"}, "notes": ["Coordinates of k are in the reciprocal axes of the conventional cell."], "values": {"band_gap_eV": 7.18, "gap_type": "indirect", "valence_top_at": "zone-boundary point k = (0, 0.5, 0)", "conduction_bottom_at": "Γ", "least_direct_gap_eV": 7.23, "least_direct_gap_at": "Γ", "band_gap_with_spin_orbit_eV": 7.18}, "structure": {"cell": {"a": 7.061, "b": 6.401, "c": 8.981}, "sites": [["Na", "2a", 0, 0.0076, 0], ["Na", "2a", 0, 0.963, 0.424], ["H", "2a", 0, 0.3972, 0.4972], ["H", "4b", 0.1113, 0.6841, 0.1935], ["H", "4b", 0.1673, 0.9453, 0.7569], ["H", "4b", 0.2169, 0.3454, 0.8977], ["H", "4b", 0.208, 0.7137, 0.7969], ["H", "4b", 0.2517, 0.3651, 0.0683], ["P", "2a", 0, 0.3527, 0.6512], ["O", "2a", 0, 0.1162, 0.6669], ["O", "2a", 0, 0.776, 0.192], ["O", "4b", 0.1796, 0.4557, 0.7141], ["O", "4b", 0.2304, 0.8565, 0.8307], ["O", "4b", 0.2371, 0.2631, 0.9882]], "relaxed_in": "r²SCAN+rVV10", "starting_structure": "a measured one from the Crystallography Open Database"}, "ground_state": {"method": "r²SCAN+rVV10", "program": "dft", "energy_above_hull_meV_per_atom": 10, "band_gap_eV": 5.94, "magnetic_order": "none"}, "notes_on_the_results": {"notes": ["Spin–orbit coupling doesn't change the gap in r²SCAN on this structure, and so is taken not to change HSE06's.", "The remaining notes are on the crystal's structure and ground state.", "Its volume ends 5% smaller than in the measured structure from which it began. The calculation leaves out thermal and zero-point expansion."], "on_the_method": {"known_error": "In our tests on 19 crystals other than halides to which it gave over 6 eV, HSE06 missed the measured gap, mostly an edge of absorption, by 0.65 eV on average, and was usually too narrow."}}, "run_times": {"this_property": ["HSE06 single point with band energies (44 atoms, 3×3×3 k-mesh, bands at 7 k-points): 46 s on 16 vCPUs (AMD EPYC).", "r²SCAN single point (44 atoms, 24 k-points): 18 s on 4 vCPUs (AMD EPYC).", "r²SCAN single point (44 atoms, 96 k-points): 16 s on 16 vCPUs (AMD EPYC).", "r²SCAN single point with band energies, 2 runs (44 atoms, 24 k-points): 9 s (bands at 8 k-points) and 21 s (bands at 52 k-points) on 16 vCPUs (AMD EPYC).", "r²SCAN+SOC single point with band energies (44 atoms, 24 k-points, with a search for the band edges over many further k-points): 1.9 min on 16 vCPUs (AMD EPYC).", "Together these used 56 vCPU-minutes.", "Of these, the runs added for a study of the band edges with spin–orbit coupling (methods run: r²SCAN, r²SCAN+SOC) used 43 vCPU-minutes.", "A calculation may also rest on runs that weren't added for it."]}}